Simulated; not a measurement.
{"formula": "Ni9Ga2Sb", "space_group": "P4/mmm", "property": "Mössbauer parameters", "of": {"nucleus": "121Sb"}, "method": {"name": "r²SCAN", "program": "dft", "known_error": "In our tests its isomer shifts missed 16 measured ones by 0.5 mm/s on average, and its quadrupole couplings missed 83 measured ones of various elements, three of them Sb's, by 10% in the median."}, "notes": ["The parameters are for atoms at rest. Velocities are for the γ ray of 37.13 keV. The coupling is eQVzz, for the ground level's tabulated quadrupole moment Q of −543 mb (Stone, IAEA, INDC(NDS)-0833, 2021).", "The hyperfine field rests on the calculated magnetic order, leaves out its orbital and dipolar parts, and isn't given as a value. At Sb in Pd₂MnSb it was 15% too large (Phys. Rev. C 13, OSTI 7362589).", "The isomer shift is against InSb, from the density at the nucleus by a straight line that is fitted to the measured shifts of 16 sites. In our tests that line put InSb itself at +0.47 mm/s, and not at zero. How well it ranks similar crystals hasn't been tested.", "Spin–orbit coupling is left out, which can move the gradients at and beside Sb. In our tests it moved some heavy elements' by next to nothing, and Bi's in Bi₂Se₃ by over half.", "The gradients are those of the magnetic state, whose order, uneven filling of the orbitals or slight distortion can give a site a gradient or an asymmetry that the structure's symmetry forbids."], "caution": "The crystal's structure or ground state is in some doubt; see the notes after the results.", "values": {"sites": {"Sb": {"isomer_shift_mm_per_s": 2.73, "quadrupole_coupling_mm_per_s": -2.12, "Vzz_1e21_V_per_m2": 4.84, "asymmetry": 0, "Vzz_axis": "along c", "contact_hyperfine_field_T": null}}}, "structure": {"cell": {"a": 3.599, "c": 10.712}, "sites": [["Ni", "1a", 0, 0, 0], ["Ni", "2e", 0, 0.5, 0.5], ["Ni", "2g", 0, 0, 0.3375], ["Ni", "4i", 0, 0.5, 0.1764], ["Ga", "2h", 0.5, 0.5, 0.3395], ["Sb", "1c", 0.5, 0.5, 0]], "relaxed_in": "r²SCAN", "starting_structure": "a calculated one from the Alexandria database"}, "ground_state": {"method": "r²SCAN", "program": "dft", "energy_above_hull_meV_per_atom": 4, "magnetic_order": "antiferromagnetic", "kind_of_order_is_decided_in_this_method": false}, "notes_on_the_results": {"notes": ["At Sb the calculation gives a contact hyperfine field of zero.", "By Löwdin's projections, Sb's valence shell holds 1.62 s and 3.55 p electrons, of which the p orbital along the axis of Vzz holds 1.15 electrons, and the two across it 1.20 each on average. These counts move charge from anions to cations, so they compare only between sites with like neighbours, and to about 0.03 electron. In our tests an imbalance of under 0.2 electron followed the gradient poorly. In a few test crystals an s electron was worth about −19 mm/s of shift, and a p electron +1.", "The remaining notes are on the crystal's structure and ground state.", "The magnetic order is undecided, since the lowest states are too close to rank with confidence. DFT often gives a metal weak moments that the real one lacks, so this one's may not be real."]}, "run_times": {"this_property": ["r²SCAN single point with electric field gradients, 2 runs (24 atoms, spin-polarised): 69 s (392 k-points) and 85 s (676 k-points) on 16 vCPUs (AMD EPYC).", "r²SCAN single point (24 atoms, 392 k-points, spin-polarised): 87 s on 16 vCPUs (AMD EPYC).", "Together these used 64 vCPU-minutes."]}}